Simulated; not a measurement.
{"material": "InBi on AlGaAs₂(001)", "family": "metallic compounds on III–V and II–VI semiconductors", "design": {"semiconductor": "AlGaAs2", "face": "(001)", "contact": "InBi"}, "name": "InBi on AlGaAs₂(001)", "semiconductor": "AlGaAs2", "semiconductor_face": "(001)", "contact": "InBi", "contact_structure": "relaxed from COD 9008957", "contact_space_group": "P4/nmm", "spin": "none, so any magnetic order is left out", "terminating_element": null, "segregated_element": null, "method": "Periodic cells of alternating semiconductor and contact, each with two interfaces and its own orientation of the contact, which takes the strain. The learned potential PET-MAD chose each cell's endings and arrangement. Our DFT code then relaxed all but the semiconductor's middle in r²SCAN (PAW, 480 eV). A barrier joins r²SCAN's Fermi level to the bulk's HSE06 band edges through the electrostatic potential in that middle, with spin–orbit coupling in the valence edge. It and the interface energy are means of the cell's two interfaces. The interface energy is against the bulk semiconductor and the strained contact, whose strain energy is the learned potential's, at the chemical potentials given, which are in the middle of any range that is left free, and against the pure element for any added atoms. That with no reservoir has each cell at the potentials that favour it least, of those that the two crystals allow with the difference between the two mixed elements held as given. A relaxation has settled once its forces are under 0.12 eV/Å and the next step promises under 0.03 eV, or once they are under 0.35 eV/Å and two steps have gained under 0.03 eV.", "check_against_measurements": {"summary": "This method failed its comparison with measurements on such contacts. Against 47 published barriers of cleanly laid contacts on III–V crystals, nearly all pure metals and two on an antimony-covered face, it was 0.30 eV off (root mean square), and 0.19 eV too low on average. The difference between two contacts on one crystal was 0.22 eV off, which is worse than the 0.17 eV of predicting none, though the difference between two semiconductors under one metal did beat that. These compounds, the ordered alloys and interface energies are unchecked. So these values are this method's, and aren't known to be a real contact's.", "properties": {}}, "notes": ["with one cell, the barrier is that of the arrangement found, and another search could give a different one", "arsenic's chemical potential is against its layers as r²SCAN relaxed them, which lie much further apart than in grey arsenic", "every interface is clean and at 0 K; the search lets the outer 3 to 4 Å of each crystal mix, which for a reactive metal can take up most or all of the contact, as that may be only 11 Å thick", "the search is short and can miss the lowest arrangement, and the barriers have no image lowering or band bending", "the k-mesh is shifted to leave out the zone's centre, so states at a band's very edge aren't sampled; a negative barrier means that the Fermi level lies in the band, and its size is rough", "VASP supplied the band edges' small steps from the k-mesh to the true extrema, and the spin–orbit shift", "the two mixed elements' chemical potentials differ as the energies of formation of AlAs and GaAs do, or as nearly as the contact allows", "AlGaAs₂ is an ordered crystal, which stands for the alloy with equal parts", "a parent compound's calculated gap is 0.2 to 0.4 eV too narrow, so this crystal's is probably narrower than the real alloy's"], "caution": "Some of these results are doubtful; see the notes after them.", "electron_barrier_eV": 1.2, "hole_barrier_eV": 0.53, "hse06_band_gap_eV": 1.74, "interface_energy_J_per_m2": 0.42, "interface_energy_with_no_reservoir_J_per_m2": 0.66, "values_are": "means over the cells", "cells_without_a_result": 0, "barrier_standard_error_eV": 0.17, "barrier_standard_error_is": "from the difference between a cell's two interfaces", "chemical_potentials_against_the_elements_eV": {"Al": -0.79, "Ga": -0.45, "As": -0.45, "In": -0.03, "Bi": -0.03}, "cells": [{"contact_face": "(110)", "contact_strains_percent": [4.3, -1.9], "area_angstrom2": 112.8, "formula": "Al28As63Bi25Ga28In31", "electron_barrier_eV": 1.2, "hole_barrier_eV": 0.53, "interface_energy_J_per_m2": 0.42, "rough_electron_barriers_at_the_semiconductors_upper_and_lower_faces_from_the_field_in_its_middle_eV": [1.38, 1.03], "k_mesh": [4, 2, 1], "largest_force_eV_per_angstrom": 0.044, "relaxation_settled": true, "thickest_mixed_layer_angstrom": 0.0, "contact_atoms": 56, "contact_atoms_over_3.6_angstrom_from_the_semiconductors": 42, "structure_from_the_learned_potential": {"lattice_angstrom": [[4.015, 8.029, 0.0], [-12.044, 4.015, 0.0], [0.103, -0.059, 40.472]], "species": ["Bi", "Bi", "Bi", "Bi", "Bi", "Bi", "In", "In", "In", "In", "In", "Bi", "In", "As", "As", "As", "As", "As", "As", "As", "Al", "Al", "Al", "Al", "Al", "Al", "Al", "As", "As", "As", "As", "As", "As", "As", "Ga", "Ga", "Ga", "Ga", "Ga", "Ga", "Ga", "As", "As", "As", "As", "As", "As", "As", "Al", "Al", "Al", "Al", "Al", "Al", "Al", "As", "As", "As", "As", "As", "As", "As", "Ga", "Ga", "Ga", "Ga", "Ga", "Ga", "Ga", "As", "As", "As", "As", "As", "As", "As", "Al", "Al", "Al", "Al", "Al", "Al", "Al", "As", "As", "As", "As", "As", "As", "As", "Ga", "Ga", "Ga", "Ga", "Ga", "Ga", "Ga", "As", "As", "As", "As", "As", "As", "As", "Al", "Al", "Al", "Al", "Al", "Al", "Al", "As", "As", "As", "As", "As", "As", "As", "Ga", "Ga", "Ga", "Ga", "Ga", "Ga", "Ga", "As", "As", "As", "As", "As", "As", "As", "In", "In", "In", "In", "In", "In", "In", "Bi", "Bi", "Bi", "Bi", "Bi", "Bi", "In", "In", "In", "In", "In", "In", "Bi", "Bi", "Bi", "Bi", "Bi", "Bi", "In", "In", "In", "In", "In", "In", "Bi", "Bi", "Bi", "Bi", "Bi", "Bi", "In", "In", "In", "In", "In", "In"], "cartesian_positions_angstrom": [[0.028, 8.038, -16.072], [-0.23, 4.264, -15.711], [-10.8, 5.406, -15.48], [-7.371, 9.57, -15.108], [-4.859, 6.285, -15.094], [-6.576, 2.459, -14.625], [-7.907, 11.685, -13.112], [-3.967, 8.294, -13.088], [-8.004, 7.494, -13.076], [-8.031, 4.593, -13.046], [-4.229, 4.312, -13.031], [0.013, 7.607, -12.933], [-0.075, 4.627, -12.824], [-2.153, 4.015, -11.402], [-10.014, 8.014, -11.413], [-5.997, 8.075, -11.378], [-9.998, 3.992, -11.363], [2.159, 7.995, -11.343], [-6.11, 4.091, -11.237], [-2.074, 8.006, -11.24], [-10.088, 6.025, -9.982], [-2.014, 2.026, -9.967], [-6.003, 10.036, -9.938], [-5.989, 6.109, -9.894], [2.079, 5.957, -9.936], [-6.018, 2.048, -9.905], [-2.073, 5.964, -9.882], [-8.056, 6.058, -8.556], [0.016, 5.999, -8.567], [-4.002, 1.998, -8.524], [-0.019, 2.015, -8.539], [-4.011, 10.039, -8.504], [-7.997, 10.036, -8.502], [-4.029, 6.036, -8.442], [-8.035, 4.048, -7.115], [0.009, 8.004, -7.114], [0.005, 4.018, -7.101], [-0.006, 0.008, -7.095], [-8.037, 8.025, -7.086], [-4.014, 4.002, -7.068], [-4.006, 8.053, -7.052], [-10.038, 4.021, -5.675], [2.002, 4.016, -5.663], [-6.034, 4.012, -5.669], [-6.029, 8.03, -5.657], [2.005, 8.027, -5.671], [-1.996, 4.013, -5.664], [-1.983, 8.03, -5.663], [-6.022, 10.037, -4.256], [-10.037, 6.022, -4.256], [-6.022, 2.007, -4.256], [-6.022, 6.022, -4.256], [2.007, 6.022, -4.256], [-2.007, 2.007, -4.256], [-2.007, 6.022, -4.256], [-4.015, 10.037, -2.844], [-8.029, 6.022, -2.844], [-4.015, 2.007, -2.844], [-4.015, 6.022, -2.844], [-8.029, 10.037, -2.844], [0.0, 2.007, -2.844], [0.0, 6.022, -2.844], [-8.029, 4.015, -1.422], [-8.029, 8.029, -1.422], [-4.015, 4.015, -1.422], [-4.015, 8.029, -1.422], [0.0, 0.0, -1.422], [0.0, 4.015, -1.422], [0.0, 8.029, -1.422], [-10.037, 4.015, 0.0], [2.007, 4.015, 0.0], [-6.022, 4.015, 0.0], [-6.022, 8.029, 0.0], [2.007, 8.029, 0.0], [-2.007, 4.015, 0.0], [-2.007, 8.029, 0.0], [-6.022, 10.037, 1.411], [-10.037, 6.022, 1.411], [-6.022, 2.007, 1.411], [-6.022, 6.022, 1.411], [2.007, 6.022, 1.411], [-2.007, 2.007, 1.411], [-2.007, 6.022, 1.411], [-4.015, 10.037, 2.822], [-8.029, 6.022, 2.822], [-4.015, 2.007, 2.822], [-4.015, 6.022, 2.822], [-8.029, 10.037, 2.822], [0.0, 2.007, 2.822], [0.0, 6.022, 2.822], [-8.029, 4.015, 4.245], [-8.029, 8.029, 4.245], [-4.015, 4.015, 4.245], [-4.015, 8.029, 4.245], [0.0, 0.0, 4.245], [0.0, 4.015, 4.245], [0.0, 8.029, 4.245], [-10.049, 4.015, 5.656], [2.002, 4.022, 5.674], [-6.009, 4.006, 5.656], [-6.022, 8.025, 5.675], [2.006, 8.026, 5.671], [-2.006, 4.01, 5.671], [-2.001, 8.015, 5.675], [-5.989, 2.004, 7.071], [-2.011, 2.003, 7.087], [-10.075, 6.018, 7.068], [-2.009, 6.008, 7.101], [-6.05, 10.046, 7.074], [-5.996, 6.004, 7.075], [2.005, 6.028, 7.102], [-4.006, 10.063, 8.421], [-8.044, 5.981, 8.416], [-0.002, 6.011, 8.526], [-3.997, 1.981, 8.522], [-0.023, 2.018, 8.519], [-4.008, 5.988, 8.519], [-8.038, 10.056, 8.519], [-4.006, 8.084, 9.84], [-8.036, 7.957, 9.836], [-8.031, 4.008, 9.882], [-0.001, 8.005, 9.977], [-3.975, 3.962, 9.98], [-0.036, 0.039, 9.979], [-0.004, 4.016, 9.981], [-6.022, 8.023, 11.192], [-6.042, 4.072, 11.324], [-2.058, 8.072, 11.312], [-10.018, 3.951, 11.332], [-9.986, 7.966, 11.306], [1.971, 7.979, 11.441], [-1.973, 4.036, 11.454], [-5.342, 6.111, 12.839], [-6.714, 9.935, 12.835], [-6.39, 2.076, 12.942], [-9.636, 5.949, 12.951], [-2.515, 6.115, 13.008], [2.508, 5.905, 13.005], [-2.007, 1.985, 13.085], [-4.612, 9.795, 14.808], [-7.419, 6.265, 14.854], [0.194, 1.495, 14.998], [-4.208, 2.392, 14.998], [-0.959, 7.178, 15.332], [0.962, 4.797, 15.297], [-3.246, 8.316, 16.927], [-1.961, 2.026, 17.042], [-8.835, 7.711, 16.987], [-8.042, 3.995, 16.599], [-3.059, 4.985, 16.404], [3.009, 6.986, 16.482], [0.647, 7.959, 18.686], [-10.13, 5.271, 18.352], [-5.138, 6.357, 18.226], [-5.965, 2.692, 18.378], [-0.648, 4.148, 18.726], [-6.968, 9.637, 18.421], [-3.073, 5.23, 20.057], [2.884, 6.668, 20.138], [-8.09, 3.938, 20.228], [-3.583, 8.588, 20.045], [-2.003, 2.025, 20.401], [-8.36, 7.276, 20.113], [1.31, 4.492, 21.537], [-5.64, 9.849, 21.843], [-4.343, 3.314, 21.958], [-1.252, 7.329, 21.596], [0.33, 0.685, 22.014], [-6.614, 5.824, 22.201], [-1.997, 2.096, 23.643], [-8.791, 7.372, 23.693], [-3.426, 8.569, 23.559], [-2.652, 5.328, 23.476], [2.601, 6.591, 23.48], [-8.285, 3.816, 23.818]]}, "structure_relaxed_in_r2scan": {"lattice_angstrom": [[4.015, 8.029, 0.0], [-12.044, 4.015, 0.0], [0.077, -0.097, 40.506]], "species": ["Bi", "Bi", "Bi", "Bi", "Bi", "Bi", "In", "In", "In", "In", "In", "Bi", "In", "As", "As", "As", "As", "As", "As", "As", "Al", "Al", "Al", "Al", "Al", "Al", "Al", "As", "As", "As", "As", "As", "As", "As", "Ga", "Ga", "Ga", "Ga", "Ga", "Ga", "Ga", "As", "As", "As", "As", "As", "As", "As", "Al", "Al", "Al", "Al", "Al", "Al", "Al", "As", "As", "As", "As", "As", "As", "As", "Ga", "Ga", "Ga", "Ga", "Ga", "Ga", "Ga", "As", "As", "As", "As", "As", "As", "As", "Al", "Al", "Al", "Al", "Al", "Al", "Al", "As", "As", "As", "As", "As", "As", "As", "Ga", "Ga", "Ga", "Ga", "Ga", "Ga", "Ga", "As", "As", "As", "As", "As", "As", "As", "Al", "Al", "Al", "Al", "Al", "Al", "Al", "As", "As", "As", "As", "As", "As", "As", "Ga", "Ga", "Ga", "Ga", "Ga", "Ga", "Ga", "As", "As", "As", "As", "As", "As", "As", "In", "In", "In", "In", "In", "In", "In", "Bi", "Bi", "Bi", "Bi", "Bi", "Bi", "In", "In", "In", "In", "In", "In", "Bi", "Bi", "Bi", "Bi", "Bi", "Bi", "In", "In", "In", "In", "In", "In", "Bi", "Bi", "Bi", "Bi", "Bi", "Bi", "In", "In", "In", "In", "In", "In"], "cartesian_positions_angstrom": [[-0.008, 7.99, -15.904], [-0.252, 4.336, -15.708], [-10.636, 5.4, -15.467], [-7.373, 9.538, -15.143], [-4.94, 6.268, -15.075], [-6.554, 2.513, -14.647], [-7.943, 11.62, -13.117], [-3.992, 8.351, -13.162], [-7.997, 7.483, -13.072], [-8.033, 4.599, -13.049], [-4.188, 4.403, -12.96], [0.028, 7.396, -12.846], [-0.064, 4.4, -12.82], [-2.146, 4.006, -11.345], [-9.984, 8.012, -11.376], [-5.983, 8.074, -11.389], [-10.017, 3.99, -11.388], [2.162, 8.02, -11.335], [-6.116, 4.09, -11.239], [-2.098, 8.025, -11.299], [-10.087, 6.007, -9.978], [-2.027, 2.02, -9.93], [-6.008, 10.032, -9.954], [-5.982, 6.112, -9.903], [2.077, 5.98, -9.931], [-6.012, 2.047, -9.922], [-2.06, 6.002, -9.893], [-8.052, 6.049, -8.554], [0.016, 6.012, -8.562], [-4.016, 1.994, -8.511], [-0.016, 2.008, -8.526], [-4.011, 10.036, -8.518], [-7.992, 10.036, -8.499], [-4.022, 6.04, -8.449], [-8.026, 4.038, -7.12], [0.002, 8.006, -7.101], [0.003, 4.021, -7.103], [-0.001, 0.001, -7.089], [-8.038, 8.022, -7.09], [-4.016, 4.008, -7.074], [-4.012, 8.055, -7.06], [-10.029, 4.02, -5.681], [2.002, 4.016, -5.673], [-6.032, 4.013, -5.675], [-6.031, 8.029, -5.666], [2.005, 8.027, -5.675], [-2.0, 4.014, -5.674], [-1.995, 8.031, -5.666], [-6.022, 10.037, -4.256], [-10.037, 6.022, -4.256], [-6.022, 2.007, -4.256], [-6.022, 6.022, -4.256], [2.007, 6.022, -4.256], [-2.007, 2.007, -4.256], [-2.007, 6.022, -4.256], [-4.015, 10.037, -2.844], [-8.029, 6.022, -2.844], [-4.015, 2.007, -2.844], [-4.015, 6.022, -2.844], [-8.029, 10.037, -2.844], [0.0, 2.007, -2.844], [0.0, 6.022, -2.844], [-8.029, 4.015, -1.422], [-8.029, 8.029, -1.422], [-4.015, 4.015, -1.422], [-4.015, 8.029, -1.422], [0.0, 0.0, -1.422], [0.0, 4.015, -1.422], [0.0, 8.029, -1.422], [-10.037, 4.015, 0.0], [2.007, 4.015, 0.0], [-6.022, 4.015, 0.0], [-6.022, 8.029, 0.0], [2.007, 8.029, 0.0], [-2.007, 4.015, 0.0], [-2.007, 8.029, 0.0], [-6.022, 10.037, 1.411], [-10.037, 6.022, 1.411], [-6.022, 2.007, 1.411], [-6.022, 6.022, 1.411], [2.007, 6.022, 1.411], [-2.007, 2.007, 1.411], [-2.007, 6.022, 1.411], [-4.015, 10.037, 2.822], [-8.029, 6.022, 2.822], [-4.015, 2.007, 2.822], [-4.015, 6.022, 2.822], [-8.029, 10.037, 2.822], [0.0, 2.007, 2.822], [0.0, 6.022, 2.822], [-8.029, 4.015, 4.245], [-8.029, 8.029, 4.245], [-4.015, 4.015, 4.245], [-4.015, 8.029, 4.245], [0.0, 0.0, 4.245], [0.0, 4.015, 4.245], [0.0, 8.029, 4.245], [-10.048, 4.014, 5.65], [2.005, 4.025, 5.669], [-6.01, 4.012, 5.65], [-6.021, 8.029, 5.669], [2.006, 8.028, 5.664], [-2.006, 4.012, 5.663], [-2.003, 8.017, 5.669], [-5.991, 2.009, 7.063], [-2.009, 2.006, 7.08], [-10.066, 6.017, 7.062], [-2.009, 6.008, 7.097], [-6.048, 10.048, 7.076], [-5.993, 6.008, 7.074], [2.012, 6.032, 7.099], [-4.001, 10.07, 8.421], [-8.039, 5.981, 8.417], [0.0, 6.015, 8.516], [-3.999, 1.991, 8.509], [-0.017, 2.02, 8.506], [-4.005, 5.996, 8.523], [-8.034, 10.061, 8.525], [-4.004, 8.094, 9.841], [-8.038, 7.957, 9.835], [-8.029, 4.011, 9.882], [-0.001, 8.017, 9.948], [-3.987, 3.966, 9.976], [-0.022, 0.052, 9.976], [0.001, 4.014, 9.956], [-6.023, 8.028, 11.186], [-6.048, 4.08, 11.337], [-2.037, 8.082, 11.305], [-10.004, 3.958, 11.338], [-9.999, 7.959, 11.3], [1.964, 8.009, 11.404], [-1.968, 4.025, 11.417], [-5.32, 6.128, 12.838], [-6.73, 9.939, 12.83], [-6.425, 2.071, 12.944], [-9.588, 5.957, 12.96], [-2.512, 6.094, 12.963], [2.516, 5.942, 12.942], [-2.019, 1.996, 13.088], [-4.626, 9.777, 14.822], [-7.396, 6.313, 14.884], [0.175, 1.454, 14.977], [-4.185, 2.472, 15.043], [-1.025, 7.145, 15.314], [1.031, 4.848, 15.264], [-3.289, 8.301, 16.984], [-1.952, 1.99, 17.031], [-8.817, 7.755, 17.05], [-8.021, 4.006, 16.561], [-3.067, 5.02, 16.372], [3.058, 6.982, 16.349], [0.776, 7.844, 18.643], [-10.128, 5.186, 18.335], [-5.146, 6.271, 18.295], [-5.999, 2.729, 18.399], [-0.718, 4.176, 18.649], [-6.903, 9.827, 18.323], [-3.086, 5.169, 20.112], [2.98, 6.606, 20.166], [-8.136, 3.914, 20.289], [-3.65, 8.575, 20.034], [-2.028, 2.034, 20.401], [-8.369, 7.273, 20.043], [1.323, 4.503, 21.533], [-5.664, 9.761, 21.931], [-4.345, 3.174, 22.001], [-1.352, 7.319, 21.604], [0.251, 0.759, 22.157], [-6.604, 5.951, 22.15], [-2.08, 2.088, 23.841], [-8.842, 7.353, 23.614], [-3.401, 8.572, 23.562], [-2.725, 5.32, 23.521], [2.551, 6.577, 23.535], [-8.227, 3.794, 23.727]]}}], "notes_on_the_results": {"notes": ["in cell 1 the two interfaces together are rich in the semiconductor's anions, as the search could choose among a face's endings and add atoms; a real contact with fewer to draw on could have another barrier", "the search could add or remove atoms at the chemical potentials given, as if from a reservoir, and the interface energy includes what that gained; had the two crystals been their only source, with pure elements left over or the alloy's proportions shifted, the same cells would give 0.66 J/m², or less if those elements reacted in turn", "along (001) this ordered alloy is a stack of pure planes, and the search tried only three of each face's four endings, so which parent compound's layer meets the contact, and a surplus of up to a plane, may come from that limit or from only a slight preference"]}, "run_times": ["structure search with the learned potential PET-MAD (175 atoms): 621 s on 16 vCPUs (AMD EPYC).", "r²SCAN relaxation in our DFT code (175 atoms): 161 s on 60 vCPUs (AMD EPYC).", "r²SCAN single point in our DFT code (175 atoms): 410 s on 60 vCPUs (AMD EPYC)."]}